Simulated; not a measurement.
{"formula": "Ca2IrSi2", "space_group": "C2/m", "property": "electric field gradients and quadrupole couplings", "method": {"name": "r²SCAN", "program": "dft", "known_error": "These runs use's own PAW data, which differ from the ground state's."}, "notes": ["The gradients are for atoms at rest. Vzz is the tensor's principal value of largest size. A coupling is the size of eQVzz/h, for the isotope's tabulated quadrupole moment Q (Stone, IAEA, INDC(NDS)-0833, 2021). A site's number counts its element's sites in the structure's order.", "Spin–orbit coupling is left out, which can move the gradients at and beside Ir. In our tests it moved some heavy elements' by next to nothing, and Bi's in Bi₂Se₃ by over half."], "caution": "Some of these results are doubtful; see the notes after them.", "structure": {"cell": {"a": 10.921, "b": 4.253, "c": 10.206, "beta": 120.22}, "sites": [["Ca", "4i", 0.0096, 0, 0.1785], ["Ca", "4i", 0.1858, 0, 0.6065], ["Ir", "4i", 0.2747, 0, 0.1255], ["Si", "4i", 0.3447, 0, 0.9385], ["Si", "4i", 0.4986, 0, 0.3777]], "relaxed_in": "r²SCAN", "starting_structure": "a calculated one from the Open Quantum Materials Database"}, "values": {"sites": {"Ca1": {"Vzz_1e21_V_per_m2": -1.31, "asymmetry": 0.05, "isotope": "43Ca", "quadrupole_coupling_size_MHz": 1.29, "highest_NQR_line_MHz": 0.277}, "Ca2": {"Vzz_1e21_V_per_m2": -1.39, "asymmetry": 0.28, "isotope": "43Ca", "quadrupole_coupling_size_MHz": 1.37, "highest_NQR_line_MHz": 0.291}, "Ir": {"Vzz_1e21_V_per_m2": -12.2, "asymmetry": 0.42, "Vzz_axis": "at 88° to its shortest bond (to Si)", "isotope": "191Ir", "quadrupole_coupling_size_MHz": 240, "highest_NQR_line_MHz": 124}, "Si1": {"Vzz_1e21_V_per_m2": 3.73, "asymmetry": 0.66}, "Si2": {"Vzz_1e21_V_per_m2": 1.81, "asymmetry": 0.55}}}, "ground_state": {"method": "r²SCAN", "program": "dft", "energy_above_hull_meV_per_atom": 25, "magnetic_order": "none"}, "notes_on_the_results": {"notes": ["By Löwdin's projections in the DFT code, Ir's d orbitals hold 8.13 electrons, and dxy + dx²−y² − (dxz + dyz)/2 − dz² is −0.14, with z along the axis of Vzz. These counts move charge from anions to cations, so they compare only between sites with like neighbours, and to about 0.03 electron. A positive imbalance makes Vzz more positive, but uneven p orbitals, which aren't counted, often outweigh it.", "The gradient at Ir is less sure than the known error says.", "At Ca1, Ca2, Si1 and Si2, a coarser mesh of k-points may change the gradient by up to a quarter, or by 0.04 × 10²¹ V/m² where it is small."]}, "run_times": {"this_property": ["r²SCAN single point with electric field gradients (10 atoms, 2,160 k-points): 27 s on 16 vCPUs (AMD EPYC).", "r²SCAN single point with electric field gradients on a coarser k-mesh as a check (10 atoms, 900 k-points): 2.3 min on 4 vCPUs (Intel Xeon).", "r²SCAN single point (10 atoms, 480 k-points): 13 s on 16 vCPUs (AMD EPYC).", "Together these used 20 vCPU-minutes."]}}